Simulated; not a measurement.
{"formula": "WNi2Rh2", "space_group": "C2/m", "property": "plasma frequency and Fermi velocity", "method": {"name": "r²SCAN", "program": "The DFT code and BoltzTraP2 26.3.1", "known_error": "In our tests on 28 metals, its plasma frequencies missed the measured ones by 13% in the median and were mostly too high, most of all in the magnets Fe and FeSn, at 1.7 and 2.6 times the measured."}, "notes": ["BoltzTraP2 interpolated the bands from 2380 irreducible k-points. The sums over the Fermi surface are at 300 K, without spin–orbit coupling. The plasma frequency is Drude's, unscreened. All electrons are taken to have one mean free path λ, which isn't calculated. Correlations that make electrons heavier are left out.", "These are the figures of the magnetic order that is given, and can change much with that order."], "caution": "The crystal's structure or ground state is in some doubt; see the notes after the results.", "structure": {"cell": {"a": 8.327, "b": 3.677, "c": 5.848, "beta": 134.12}, "sites": [["W", "2a", 0, 0, 0], ["Ni", "4i", 0.2029, 0, 0.8118], ["Rh", "4i", 0.4046, 0, 0.6052]], "relaxed_in": "r²SCAN", "starting_structure": "a calculated one from the Alexandria database"}, "values": {"plasma_frequency_eV": 4.01, "rms_fermi_velocity_1e5_m_per_s": 2.56, "resistivity_times_mean_free_path_1e-16_ohm_m2": 9.35, "lowest_plasma_frequency_eV": 3.82, "highest_plasma_frequency_eV": 4.22, "resistivity_times_mean_free_path_along_best_axis_1e-16_ohm_m2": 8.7, "resistivity_times_mean_free_path_along_worst_axis_1e-16_ohm_m2": 10.5, "spin_polarisation_of_current_percent": 15}, "ground_state": {"method": "r²SCAN", "program": "dft", "energy_above_hull_meV_per_atom": 93, "magnetic_order": "ferromagnetic"}, "notes_on_the_results": {"notes": ["The plasma frequency is 4.22 eV at 9° from a, 3.97 along b and 3.82 at 9° from the normal to the ab plane, with a root mean square of 4.01.", "The resistivity times λ is 8.70 × 10⁻¹⁶ Ω m² at 12° from a, 9.02 along b and 10.5 at 12° from the normal to the ab plane, with a harmonic mean of 9.35.", "The mean plasma frequency is 3.04 eV for the majority spin and 2.61 eV for the minority spin, which add in squares. In these sums the two spins have 0.31 and 0.89 states per eV and atom, with root-mean-square velocities of 3.80 and 1.95 × 10⁵ m/s. With one relaxation time, the current's spin polarisation is 15%, in favour of the majority spin.", "The remaining notes are on the crystal's structure and ground state.", "DFT often gives a metal weak moments that the real one lacks, so this one's may not be real."]}, "run_times": {"this_property": ["r²SCAN single point with band energies, 7 runs (5 atoms, 1,296 k-points, spin-polarised): from 13 s (bands at 814 k-points) to 36 s (bands at 328 k-points) on 16 vCPUs, summing to 2.9 min.", "BoltzTraP2, band interpolation and Boltzmann transport, 3 runs (5 atoms): from 7 s (11 bands, 328 irreducible k-points) to 28 s (11 bands, 2,380 irreducible k-points) on 4 vCPUs (Intel Xeon), summing to 43 s.", "Together these used 49 vCPU-minutes."]}}